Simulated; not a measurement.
{"title": "Infrared bands before and after a step.", "sort": "elimination from an adsorbed fragment", "process": "epitaxy on Si from the vapour, or its doping, pretreatment or contamination", "equation": "SiH₂CH₃* → SiH* + CH₄(g)", "surface": "Each dangling bond bears H, except at the reacting site. The site is two bonded surface atoms (Si and Si), of which the first bears SiH₂CH₃ and the second H. In the equation, * marks a group on the surface.", "series": [{"what_changes": "the reaction", "here": "SiH₂CH₃* → SiH* + CH₄(g), at two bonded surface atoms (Si–SiH₂CH₃ and Si–H)"}, {"series": "elimination from an adsorbed fragment, as the face changes (reaction: SiH₂CH₃* → SiH* + CH₄(g); crystal: Si; cover of the other sites: H)", "what_changes": "the face"}, {"what_changes": "the crystal", "here": "Si, at two bonded surface atoms (Si–SiH₂CH₃ and Si–H)"}, {"what_changes": "the site's atoms", "here": "at two bonded surface atoms (Si–SiH₂CH₃ and Si–H)"}], "method": {"structures": "The slab has 5 atomic layers, and was built at the bulk's r²SCAN+rVV10 lattice constants. Its lowest layer is held, as is the underside's ending of H. The top's reconstruction and cover were chosen, and weren't tested against others. A learned potential (or in a few steps a rule) proposed the step's product, and r²SCAN+rVV10 in our DFT code relaxed it and the surface before the step. Lower forms may exist. The periodic cell is 11.53 by 10.87 Å at 90°, with about 10 Å of vacuum along z. For this record each method relaxed all but the 24 held atoms again, in that same cell, by our quasi-Newton optimiser on VASP's forces, to 0.015 eV/Å unless a doubt says otherwise.", "dft": "Plane-wave PAW DFT in VASP 6.6.1, with a cutoff of 520 eV, a 2×2 mesh of k-points shifted from Γ by 0.5 and 0.5 of a step, Gaussian smearing of 0.02 eV, a dipole correction, and no spin unless a note says so. A value is r²SCAN+rVV10's unless it names another method.", "vibrations": "Each method's force constants are from central differences of its forces, at ±0.03 Å, or ±0.015 Å for an H on C, N, O, F or another H. Only the atoms whose positions are listed move: the added and the reacting groups, some other groups whose bond to H the step stretches, shortens or turns, and some of the atoms that hold them. The others are held in place, and atoms that a translation of the slab relates share their constants.", "bands": "A band gathers nearby modes with one assignment, and gives their summed intensity and their mean wavenumber, weighted by the intensities of r²SCAN+rVV10's modes. Another method's modes, and those with every moving H replaced by D, are matched by overlap, and left out where that is poor. Modes under 300 cm⁻¹ aren't given, nor the slab's own, nor most that are dark because like groups move out of phase. A band's coupling is the kinetic energy that the held neighbours would have as free masses, as a share of its own. It's stated from 4%, where the band is less sure, and the band is left out from 8%, or from 30% for a ligand's own motion. Some that are given still lie among the slab's own phonons, and would mix with them.", "assignments": "Our code makes the assignments, by each bond's share of the potential energy and the bends' kinetic energies. Shares are rough for bends, and for bonds in a ring or a bridge, so a name with a share under half is unsure too. “On” lists a group's bonded neighbours, and a dash says nothing of a bond's order. Symmetric and antisymmetric compare a bridge's bonds to like atoms, and otherwise the like bonds of the atom that is named first. A force constant is the Cartesian one between the bond's two atoms, along the bond, and not a valence one.", "intensities": "An intensity is the usual double-harmonic one, per mole of cells, for only the named directions of the field. The normal one is from the slope of the whole cell's dipole, so it includes the slab's screening, and is that for a field in the vacuum. That slope is found from the forces in fields of ±0.1 V/Å. The in-plane one sums both directions, from PBEsol's Born charges by perturbation theory, with no dipole correction. These are rough on so few k-points, and what their sum misses zero by is taken off the slab's own heavy atoms. ", "anharmonicity": "“With anharmonicity” is an estimate for stretches of H, which takes each bond as a Morse oscillator whose exponent is from DFT's forces at ±0.06 Å, with one exponent for all of a carbon's H. It's rough for hydrogen-bonded groups."}, "known_errors": ["Against 31 measured bands of groups on semiconductors, r²SCAN+rVV10's wavenumbers (with anharmonicity for stretches of H, and otherwise harmonic) are a median 0.6% off, or 12 cm⁻¹, with 12 too high. 30 are within 6%, and the worst is 7% off. Of 23 differences of 20 cm⁻¹ or more between like bands, 23 have the right sign, and their median error is 30%. That passed our marks, which were a median of 2.5%, nine in ten within 6%, four signs in five, and differences to 50%.", "Intensities weren't checked on surfaces. In 21 measured bands of 8 small gases, r²SCAN+rVV10's are a median 18% off, and lie between 0.7 and 1.6 times the measured ones, which are themselves unsure by 10 to 20%.", "On 10 structures, letting one more shell of atoms move moved the bands above 1200 cm⁻¹ by a median of under 0.1% (at most 0.9%), and moved or split the lower ones by a median 0.7% (at most 7.4%). The former's intensities of over 10 km/mol changed by a median of under 1% (at most 87%).", "On 10 structures, a cutoff of 800 eV with finer grids (or on a metal a finer k-mesh and semicore shells) moved the bands above 1200 cm⁻¹ by a median 0.4% (at most 0.9%), and moved or split the lower ones by a median 0.2% (at most 2.1%). The former's intensities of over 10 km/mol changed by a median 3% (at most 25%).", "Wavenumbers are unscaled, and are for this one structure at rest, with its periodic images moving in phase. Overtones, Fermi resonances, line widths, temperature, other conformers and sites, and coupling to groups that are held are all left out."], "after_the_step": {"moving_atoms": "Si₃H₃", "modes_given": "8 of 18", "bands": [{"assignment": "Si–H stretch of SiH on three Si", "at": "Si4", "modes": 1, "harmonic_per_cm": {"r²SCAN+rVV10": 2160, "rev-vdW-DF2": 2087, "PBEsol": 2091}, "with_anharmonicity_per_cm": 2081, "harmonic_with_D_per_cm": 1553, "bond_Å": {"r²SCAN+rVV10": 1.492, "rev-vdW-DF2": 1.505, "PBEsol": 1.507}, "force_constant_eV_per_Å2": 16.0}, {"assignment": "Si–H stretch of SiH on Si", "at": "Si84", "modes": 1, "harmonic_per_cm": {"r²SCAN+rVV10": 2021, "rev-vdW-DF2": 1939, "PBEsol": 1936}, "with_anharmonicity_per_cm": 1942, "harmonic_with_D_per_cm": 1453, "bond_Å": {"r²SCAN+rVV10": 1.523, "rev-vdW-DF2": 1.539, "PBEsol": 1.543}, "force_constant_eV_per_Å2": 14.2}, {"assignment": "antisymmetric stretch of H on two Si", "at": "H78", "modes": 1, "harmonic_per_cm": {"r²SCAN+rVV10": 1567, "rev-vdW-DF2": 1525, "PBEsol": 1555}, "harmonic_with_D_per_cm": 1108}, {"assignment": "bend of H on two Si", "at": "H78", "modes": 1, "harmonic_per_cm": {"r²SCAN+rVV10": 684, "rev-vdW-DF2": 650, "PBEsol": 682}, "harmonic_with_D_per_cm": 495, "normal_intensity_km_per_mol": {"r²SCAN+rVV10": 2.0, "rev-vdW-DF2": 1.5, "PBEsol": 1.6}}, {"assignment": "bend of SiH on three Si", "at": "Si4", "modes": 2, "harmonic_per_cm": {"r²SCAN+rVV10": 630, "rev-vdW-DF2": 607, "PBEsol": 585}, "range_per_cm": [618, 638], "harmonic_with_D_per_cm": 469}, {"assignment": "bend of SiH on Si", "at": "Si84", "share_percent": 56, "mixed_with": "bend of SiH on three Si (27%)", "modes": 1, "harmonic_per_cm": {"r²SCAN+rVV10": 624, "rev-vdW-DF2": 601, "PBEsol": 584}, "harmonic_with_D_per_cm": 457, "normal_intensity_km_per_mol": {"r²SCAN+rVV10": 0.5, "rev-vdW-DF2": 0.3, "PBEsol": 0.0}}, {"assignment": "torsion of SiH on Si", "at": "Si84", "share_percent": 46, "mixed_with": "bend of H on two Si (41%)", "modes": 1, "harmonic_per_cm": {"r²SCAN+rVV10": 518, "rev-vdW-DF2": 506, "PBEsol": 476}, "harmonic_with_D_per_cm": 382, "normal_intensity_km_per_mol": {"r²SCAN+rVV10": 1.3, "rev-vdW-DF2": 1.8, "PBEsol": 0.7}}], "strongest_left_out_for_their_coupling": ["bend of H on two Si", "Si–Si stretch of SiH on Si"], "agreement": "rev-vdW-DF2's wavenumbers lie a mean 3.5% below r²SCAN+rVV10's, and it agrees on the order of 6 of 6 pairs of bands 20 to 200 cm⁻¹ apart. PBEsol's wavenumbers lie a mean 4.3% below r²SCAN+rVV10's, and it agrees on the order of 6 of 6 pairs of bands 20 to 200 cm⁻¹ apart.", "positions_Å": "Si4 1.88 2.71 13.62; Si5 5.66 2.88 13.71; H75 1.84 3.60 14.81; H78 4.22 5.72 14.75; Si84 5.30 4.46 15.54; H90 3.98 3.77 15.87"}, "difference_spectrum": {"about": "r²SCAN+rVV10's harmonic spectrum of the moving groups alone, after the step less before, for a field along the normal, with Gaussian lines 20 cm⁻¹ wide at half height. A band that only shifts makes a loss beside a gain, though one of the two can be too low or too weak to be listed. Gases aren't included. Nor are any groups that were held, whose intensities can change by as much or more, as an adsorbate screens or turns them.", "peaks": [{"per_cm": 3108, "mostly": "antisymmetric C–H stretch of CH₃ on Si"}, {"per_cm": 3024, "mostly": "symmetric C–H stretch of CH₃ on Si"}, {"per_cm": 2199, "mostly": "symmetric Si–H stretch of SiH₂ on C and Si"}, {"per_cm": 2172, "mostly": "Si–H stretch of SiH on three Si"}, {"per_cm": 2143, "mostly": "Si–H stretch of SiH on three Si"}, {"per_cm": 2021, "mostly": "Si–H stretch of SiH on Si"}, {"per_cm": 1567, "mostly": "antisymmetric stretch of H on two Si"}, {"per_cm": 1261, "mostly": "umbrella of CH₃ on Si"}], "held_groups": "By PBEsol's forces in fields of ±0.1 V/Å, and with each bond as a local mode, the held bonds' stretches' summed normal intensity goes from 56 to 47 km/mol for 9 Si–H."}, "run_times": ["r²SCAN+rVV10 relaxation in VASP, after a rough warm-up in PBEsol, 2 runs (85 to 90 atoms): 334 to 394 s each on 32 vCPUs (AMD EPYC).", "r²SCAN+rVV10 force constants and dipole derivatives by finite differences in VASP, after a rough warm-up in PBEsol, 5 runs (85 to 90 atoms): 2,371 to 4,273 s each on 32 vCPUs (AMD EPYC).", "r²SCAN+rVV10 forces in two fields along the normal in VASP, after a rough warm-up in PBEsol, 2 runs (85 to 90 atoms): 573 to 611 s each on 32 vCPUs (AMD EPYC, Intel Xeon).", "rev-vdW-DF2 relaxation in VASP, after a rough warm-up in PBEsol, 2 runs (85 to 90 atoms): 568 to 797 s each on 16 vCPUs (AMD EPYC).", "rev-vdW-DF2 force constants and dipole derivatives by finite differences in VASP, after a rough warm-up in PBEsol, 3 runs (85 to 90 atoms): 2,206 to 6,362 s each on 16 vCPUs (AMD EPYC, Intel Xeon).", "rev-vdW-DF2 forces in two fields along the normal in VASP, after a rough warm-up in PBEsol, 2 runs (85 to 90 atoms): 354 to 669 s each on 16 vCPUs (AMD EPYC).", "PBEsol relaxation in VASP, after a rough warm-up in PBEsol, 2 runs (85 to 90 atoms): 298 to 349 s each on 16 vCPUs (AMD EPYC).", "PBEsol force constants and dipole derivatives by finite differences in VASP, after a rough warm-up in PBEsol, 3 runs (85 to 90 atoms): 1,713 to 3,940 s each on 16 vCPUs (AMD EPYC).", "PBEsol Born charges by perturbation theory in VASP, after a rough warm-up in PBEsol, 2 runs (85 to 90 atoms): 733 to 1,111 s each on 16 vCPUs (AMD EPYC, Intel Xeon).", "PBEsol forces in two fields along the normal in VASP, after a rough warm-up in PBEsol, 2 runs (85 to 90 atoms): 260 to 293 s each on 16 vCPUs (AMD EPYC)."]}